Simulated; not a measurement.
{"material": "amorphous SiO₂/largely crystalline HfO₂ with an oxide layer of 75% Sn and 25% Na", "family": "dipole layers between amorphous silica and largely crystalline hafnia", "design": {"dopant": "Na", "codopant": "Sn", "share": 75}, "added_cations_1e14_per_cm2": {"Na": 1.81, "Sn": 5.44}, "method": "Learned potentials made this structure. NEP89 quenched the two films, and PET-MAD relaxed them, and then, with every mass set to 25 u, melted the middle of the stack at 5000 K, held it at 3200 K for 4.5 ps, cooled it to 1400 K in 9 ps and then to 100 K, and relaxed it. r²SCAN at 500 eV (PAW, Γ point, dipole correction) then relaxed it for up to 12 steps, towards 0.12 eV/Å. Atoms tagged 0 stayed where the potentials put them, and those tagged 2 moved as one body. The undoped stacks' and crystalline oxides' values were calculated beforehand in the DFT code, with the same PAW files. A threshold shift is the vacuum step of a blank, which is the same stack with a layer of HfO₂, less this stack's.", "check_against_measurements": "This method missed its check: for six elements, differences between mean shifts were 0.32 V off, where 0.25 was allowed and predicting no change gives 0.44. That supports a large change's direction, and not its size. The other quantities are unchecked. No measured shift was compared for Na. No measured shift was compared for Sn.", "limits": "There is no silicon channel, gate metal or fixed charge, and the layer was put at the interface by hand. The potentials have no explicit long-range electrostatics. PET-MAD's energies favour large dipoles more than r²SCAN's do, so it probably exaggerates differences between layers. The slab's free faces can set its gap. The melt's height is fixed by an assumed volume for each oxide, which the added thickness mostly repeats.", "note": "This is one small glass. Its step scatters from glass to glass by 0.6 to 1.2 V, depending on the layer, so only the mean of many is a prediction. A state's shares are as the DFT code divides it among the atoms, and another division would give other shares.", "zero_of_the_shifts": "The blank only adds HfO₂ to HfO₂, which should shift nothing, yet its vacuum step lies 0.26 ± 0.05 V from that of the stack with no layer, for an unknown cause. So the zero of these shifts is unsure by about that much, and those from the blank were mostly more negative than the measured ones.", "threshold_shift_of_all_cells_V": {"mean": -0.454, "standard_error": 0.077, "cells": 123, "mean_from_the_stack_with_no_layer": -0.196}, "r2SCAN": {"vacuum_step_hafnia_less_silica_eV": -1.302, "slab_gap_eV": 3.255, "highest_filled_state_shares": {"O": 0.95, "Si": 0.0, "Hf": 0.05, "Na": 0.0, "Sn": 0.0}, "lowest_empty_state_shares": {"O": 0.61, "Si": 0.03, "Hf": 0.05, "Na": 0.02, "Sn": 0.29}, "threshold_shift_V": -0.29, "largest_force_left_eV_per_angstrom": 0.117, "dopants": {"Na": {"effective_coordination_number": 3.99, "oxygen_bond_angstrom": 2.426, "share_of_its_oxygens_on_Si": 0.44, "share_of_its_oxygens_on_Hf": 0.44}, "Sn": {"effective_coordination_number": 4.55, "oxygen_bond_angstrom": 1.984, "share_of_its_oxygens_on_Si": 0.41, "share_of_its_oxygens_on_Hf": 0.41}}, "Si_O_Si_bridges": 41, "oxygens_on_one_Si": 14, "O_O_bonds": 0}, "structure_from_the_learned_potentials": {"cell_angstrom": [10.5, 10.5, 29.0], "elements": "O O O Si O Si O Si O O O Si Si O Si O Si O O Si O O O Si Si O O O Si Si O Si O Si O Si O Si O Si O O Si O Si O O O O Si O O O O O O O O O O Si O Si O Si O O O O O Si O O O O O Hf O Hf Hf Hf Hf O O O O Hf O O Hf O O Hf O O Hf O O Hf O O O Hf O O O O Hf O Hf Hf O O O Hf O Hf O Hf O Hf O O Hf O O O O O O O O O O Hf Hf O Hf O Hf O O Hf O Na O Sn O Sn O O Sn Na O Sn Sn O Sn O O O O O O O", "tags": "000101100101110000010110110111000110101010011011010010101100001101010001111121112211212122222212221121112121221222111212111222212112112122122112111111111111111111111", "positions_angstrom": [[5.747, 2.725, 7.603], [1.735, 3.892, 5.634], [0.318, 4.396, 7.781], [6.132, 3.238, 9.09], [6.294, 5.914, 7.463], [5.345, 5.892, 15.317], [10.283, 4.402, 10.268], [0.259, 4.372, 6.154], [9.318, 0.576, 5.373], [1.297, 6.095, 15.637], [5.131, 6.697, 5.367], [9.536, 9.682, 10.646], [0.859, 4.934, 9.205], [8.246, 3.065, 11.872], [8.843, 1.992, 6.033], [10.344, 5.91, 5.75], [7.461, 5.685, 8.565], [9.013, 8.357, 6.013], [1.593, 8.544, 7.737], [6.8, 8.046, 10.441], [6.5, 4.325, 5.412], [5.605, 8.857, 9.707], [9.453, 9.819, 12.277], [5.953, 2.95, 6.014], [1.453, 8.09, 9.287], [3.228, 8.115, 13.304], [3.918, 0.04, 8.6], [1.035, 6.541, 9.279], [8.144, 10.392, 13.121], [4.194, 8.946, 8.943], [9.634, 3.344, 5.543], [9.035, 6.769, 6.215], [1.346, 0.962, 8.405], [2.536, 6.848, 16.33], [2.921, 3.885, 15.05], [6.416, 5.857, 5.834], [0.355, 8.837, 10.224], [2.049, 9.017, 6.254], [6.375, 2.129, 10.23], [10.226, 0.905, 8.436], [7.102, 6.561, 9.857], [4.352, 7.884, 7.706], [3.193, 3.701, 6.363], [0.602, 1.937, 12.65], [6.455, 8.899, 15.119], [0.735, 9.336, 5.397], [2.941, 8.44, 9.875], [6.211, 7.265, 15.196], [9.304, 1.963, 7.602], [3.599, 4.492, 10.493], [8.743, 6.346, 7.787], [9.842, 10.011, 7.709], [4.932, 5.435, 13.767], [4.4, 3.028, 5.45], [8.165, 8.901, 10.27], [3.531, 5.275, 6.844], [4.93, 4.168, 9.639], [3.992, 6.191, 16.145], [7.236, 1.981, 5.698], [2.794, 10.474, 6.362], [9.833, 9.723, 6.109], [7.792, 6.409, 5.259], [6.938, 2.14, 11.767], [5.927, 2.703, 12.906], [3.943, 6.858, 6.47], [9.684, 0.675, 9.963], [7.516, 4.09, 8.882], [6.279, 7.776, 11.96], [2.828, 7.73, 5.656], [3.059, 2.506, 7.485], [2.815, 0.906, 7.714], [2.325, 4.331, 9.525], [2.741, 0.277, 16.437], [8.293, 10.479, 18.724], [10.495, 5.564, 18.529], [0.505, 8.857, 18.293], [0.674, 5.679, 23.31], [2.447, 8.3, 20.086], [4.121, 3.184, 13.502], [0.921, 3.871, 19.388], [2.425, 8.343, 22.206], [7.673, 5.68, 23.31], [2.943, 0.428, 19.012], [7.647, 7.941, 18.208], [7.674, 6.932, 21.727], [5.851, 0.565, 19.432], [9.423, 8.343, 22.208], [6.011, 3.036, 19.99], [7.672, 4.208, 21.922], [5.92, 3.092, 22.212], [0.672, 9.458, 21.923], [9.422, 4.532, 23.738], [7.675, 0.427, 23.316], [7.671, 1.681, 21.735], [5.942, 8.068, 20.117], [0.673, 0.426, 23.317], [5.928, 9.78, 23.738], [2.423, 4.53, 23.74], [2.78, 2.286, 16.415], [2.537, 2.95, 20.146], [7.676, 9.461, 21.919], [7.814, 5.228, 18.282], [7.47, 6.708, 19.669], [4.357, 2.776, 17.74], [5.918, 1.724, 23.689], [5.466, 5.67, 19.146], [2.422, 6.972, 23.678], [0.747, 7.167, 19.568], [5.923, 6.975, 23.68], [4.172, 5.679, 23.308], [6.05, 4.01, 18.034], [4.17, 4.206, 21.92], [9.421, 9.778, 23.741], [9.425, 1.722, 23.689], [2.497, 9.351, 17.932], [9.346, 7.599, 20.117], [6.222, 9.374, 18.466], [2.421, 1.72, 23.691], [9.241, 9.266, 17.287], [5.921, 4.534, 23.734], [4.16, 1.783, 19.616], [3.598, 1.489, 14.376], [9.346, 7.531, 16.236], [2.421, 3.089, 22.215], [0.673, 6.931, 21.725], [4.174, 6.932, 21.725], [2.426, 9.777, 23.736], [6.951, 9.578, 16.509], [9.426, 6.973, 23.682], [9.519, 2.951, 19.963], [10.056, 10.391, 15.996], [0.673, 1.679, 21.733], [6.08, 4.662, 16.055], [4.395, 8.546, 18.16], [9.421, 3.092, 22.214], [3.87, 6.825, 19.561], [4.17, 1.68, 21.733], [5.926, 8.343, 22.206], [5.128, 9.64, 14.656], [4.175, 0.427, 23.316], [4.178, 9.459, 21.922], [2.366, 7.011, 17.946], [7.793, 1.744, 19.494], [0.673, 4.206, 21.923], [7.831, 2.701, 15.461], [9.487, 4.324, 15.717], [3.2, 9.857, 14.555], [1.534, 3.287, 17.654], [10.149, 3.443, 11.94], [0.37, 4.86, 13.132], [7.61, 9.163, 14.005], [0.856, 4.272, 14.945], [0.868, 7.71, 13.468], [7.401, 2.594, 17.759], [0.168, 0.83, 14.308], [4.558, 7.014, 12.488], [7.117, 0.538, 12.06], [9.221, 5.768, 16.977], [1.412, 9.937, 13.748], [3.739, 5.999, 11.052], [2.525, 8.415, 15.935], [2.206, 5.588, 19.923], [8.691, 1.11, 14.035], [0.905, 2.308, 15.4], [3.364, 3.491, 11.754]]}, "structure_after_r2SCAN": {"cell_angstrom": [10.5, 10.5, 29.0], "elements": "O O O Si O Si O Si O O O Si Si O Si O Si O O Si O O O Si Si O O O Si Si O Si O Si O Si O Si O Si O O Si O Si O O O O Si O O O O O O O O O O Si O Si O Si O O O O O Si O O O O O Hf O Hf Hf Hf Hf O O O O Hf O O Hf O O Hf O O Hf O O Hf O O O Hf O O O O Hf O Hf Hf O O O Hf O Hf O Hf O Hf O O Hf O O O O O O O O O O Hf Hf O Hf O Hf O O Hf O Na O Sn O Sn O O Sn Na O Sn Sn O Sn O O O O O O O", "tags": "000101100101110000010110110111000110101010011011010010101100001101010001111121112211212122222212221121112121221222111212111222212112112122122112111111111111111111111", "positions_angstrom": [[5.747, 2.725, 7.603], [1.735, 3.892, 5.634], [0.318, 4.396, 7.781], [6.166, 3.201, 9.095], [6.294, 5.914, 7.463], [5.613, 5.881, 15.297], [10.35, 4.412, 10.296], [0.259, 4.372, 6.154], [9.318, 0.576, 5.373], [1.595, 6.07, 15.658], [5.131, 6.697, 5.367], [9.589, 9.678, 10.638], [0.9, 4.926, 9.2], [8.399, 3.048, 11.835], [8.843, 1.992, 6.033], [10.344, 5.91, 5.75], [7.461, 5.685, 8.565], [9.013, 8.357, 6.013], [1.593, 8.544, 7.737], [6.836, 8.063, 10.434], [6.5, 4.325, 5.412], [5.645, 8.872, 9.683], [9.583, 9.832, 12.26], [5.953, 2.95, 6.014], [1.492, 8.078, 9.282], [3.355, 8.076, 13.367], [3.918, 0.04, 8.6], [1.079, 6.53, 9.256], [8.314, 10.418, 13.134], [4.219, 8.95, 8.941], [9.634, 3.344, 5.543], [9.035, 6.769, 6.215], [1.346, 0.962, 8.405], [2.826, 6.847, 16.351], [3.189, 3.874, 15.105], [6.416, 5.857, 5.834], [0.387, 8.838, 10.182], [2.049, 9.017, 6.254], [6.5, 2.079, 10.202], [10.226, 0.905, 8.436], [7.112, 6.568, 9.856], [4.352, 7.884, 7.706], [3.193, 3.701, 6.363], [0.744, 1.884, 12.592], [6.682, 8.877, 15.127], [0.735, 9.336, 5.397], [2.976, 8.428, 9.873], [6.509, 7.236, 15.202], [9.304, 1.963, 7.602], [3.636, 4.477, 10.518], [8.743, 6.346, 7.787], [9.842, 10.011, 7.709], [5.137, 5.436, 13.762], [4.4, 3.028, 5.45], [8.209, 8.903, 10.285], [3.531, 5.275, 6.844], [4.958, 4.087, 9.683], [4.285, 6.213, 16.152], [7.236, 1.981, 5.698], [2.794, 10.474, 6.362], [9.833, 9.723, 6.109], [7.792, 6.409, 5.259], [7.086, 2.135, 11.731], [6.065, 2.754, 12.822], [3.943, 6.858, 6.47], [9.698, 0.676, 9.961], [7.516, 4.09, 8.882], [6.328, 7.812, 11.956], [2.828, 7.73, 5.656], [3.059, 2.506, 7.485], [2.815, 0.906, 7.714], [2.367, 4.326, 9.535], [3.032, 0.268, 16.435], [8.6, 10.502, 18.716], [10.809, 5.58, 18.547], [0.818, 8.876, 18.299], [0.999, 5.703, 23.315], [2.768, 8.323, 20.086], [4.288, 3.172, 13.487], [1.228, 3.875, 19.415], [2.75, 8.367, 22.21], [7.998, 5.704, 23.315], [3.267, 0.472, 18.983], [7.975, 7.954, 18.199], [8.0, 6.956, 21.731], [6.174, 0.592, 19.436], [9.748, 8.367, 22.213], [6.321, 3.07, 19.99], [7.997, 4.232, 21.927], [6.246, 3.116, 22.217], [0.998, 9.482, 21.927], [9.747, 4.556, 23.742], [8.0, 0.451, 23.321], [7.996, 1.705, 21.739], [6.274, 8.097, 20.117], [0.999, 0.45, 23.321], [6.253, 9.804, 23.742], [2.748, 4.554, 23.744], [3.048, 2.274, 16.454], [2.856, 2.975, 20.147], [8.001, 9.485, 21.924], [8.11, 5.255, 18.287], [7.78, 6.741, 19.677], [4.646, 2.799, 17.74], [6.243, 1.748, 23.693], [5.77, 5.693, 19.147], [2.747, 6.996, 23.682], [1.061, 7.191, 19.581], [6.248, 6.999, 23.685], [4.497, 5.703, 23.313], [6.339, 4.031, 18.034], [4.495, 4.23, 21.925], [9.746, 9.802, 23.745], [9.75, 1.746, 23.693], [2.816, 9.36, 17.948], [9.66, 7.627, 20.11], [6.526, 9.394, 18.47], [2.746, 1.744, 23.696], [9.554, 9.272, 17.318], [6.246, 4.558, 23.739], [4.477, 1.811, 19.621], [3.832, 1.462, 14.346], [9.693, 7.538, 16.219], [2.746, 3.113, 22.22], [0.998, 6.955, 21.73], [4.499, 6.956, 21.729], [2.751, 9.801, 23.74], [7.187, 9.565, 16.509], [9.751, 6.997, 23.687], [9.83, 2.978, 19.976], [10.291, 10.401, 15.991], [0.998, 1.703, 21.738], [6.348, 4.651, 16.036], [4.706, 8.561, 18.158], [9.746, 3.115, 22.218], [4.174, 6.826, 19.579], [4.495, 1.704, 21.738], [6.251, 8.367, 22.21], [5.332, 9.583, 14.68], [4.501, 0.451, 23.32], [4.503, 9.483, 21.926], [2.67, 7.013, 17.962], [8.094, 1.763, 19.499], [0.998, 4.23, 21.928], [8.127, 2.709, 15.523], [9.785, 4.325, 15.794], [3.412, 9.85, 14.555], [1.783, 3.259, 17.667], [10.3, 3.422, 11.952], [0.528, 4.792, 13.189], [7.816, 9.166, 14.004], [1.124, 4.249, 14.979], [0.884, 7.758, 14.025], [7.7, 2.624, 17.774], [0.37, 0.836, 14.294], [4.645, 6.989, 12.494], [7.251, 0.551, 12.102], [9.527, 5.796, 17.014], [1.621, 9.95, 13.772], [3.826, 5.993, 11.046], [2.749, 8.413, 15.956], [2.521, 5.602, 19.941], [8.884, 1.125, 14.048], [1.182, 2.286, 15.371], [3.399, 3.51, 11.806]]}, "run_times": ["melt and quench of 2 cells with the learned potential PET-MAD, 64 runs (165 atoms): 2,116 to 9,102 s each on 4 vCPUs (AMD EPYC, Intel Xeon).", "r²SCAN relaxation, 128 runs (165 atoms): 138 to 1,027 s each on 16 vCPUs (AMD EPYC, Intel Xeon).", "HSE06 single point, 4 runs (165 atoms): 750 to 912 s each on 16 vCPUs (Intel Xeon)."]}